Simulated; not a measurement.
{"formula": "SrLaZn2Si2", "space_group": "P-3m1", "property": "relaxed structure and formation energy", "method": {"name": "r²SCAN", "program": "dft", "known_error": "On alloys and other crystals with few anions or none in our tests, it missed measured formation enthalpies by 0.05 eV per atom and volumes by 1.5% on average. Its competing phases and elements may have used any of our builds. Put on one zero, their energies agreed within 0.13 meV per atom in nine of ten, but about one magnetic run in fifty ended in another state."}, "notes": ["A learned potential took the relaxation's first steps, and DFT finished it. No distortion of lower symmetry was looked for, except any that an order of spins or orbitals brings, so the crystal may be unstable against one.", "The hull is built from a list of measured and predicted phases of these elements, in the same method. Most of those were relaxed by a learned potential and then loosely by DFT, which in a few left the potential's cell as it was.", "The states at the Fermi level are averaged over about 0.1 eV.", "Our list of phases has no other structure of this formula, so none was compared."], "values": {"formation_energy_eV_per_atom": -0.625, "energy_above_hull_meV_per_atom": 0, "cohesive_energy_eV_per_atom": 3.63, "band_gap_eV": 0.0, "states_at_fermi_level_per_eV_per_atom": 0.41, "unenhanced_sommerfeld_coefficient_mJ_per_K2_per_mol_of_atoms": 0.96, "density_g_per_cm3": 4.93, "volume_Å3_per_atom": 23.19, "magnetic_order": "none", "dimensions_of_bonding": 3, "is_polar": false, "nearest_neighbours_Å": {"Zn–Si": 2.44, "La–Zn": 3.23, "Sr–Si": 3.37}, "neighbours": {"Sr": "6 Si at 3.37 Å and 6 Zn at 3.40 Å", "La": "6 Zn at 3.23 Å and 6 Si at 3.26 Å", "Zn": "3 Si at 2.44 Å, 3 La at 3.23 Å and 3 Sr at 3.40 Å", "Si": "3 Zn at 2.44 Å, 3 La at 3.26 Å and 3 Sr at 3.37 Å"}, "lowest_mixture_of_other_formulas": [{"formula": "LaZnSi", "space_group": "P6_3/mmc", "share_of_atoms": 0.5, "formation_energy_eV_per_atom": -0.723, "structure_is_by_analogy": true}, {"formula": "SrZnSi", "space_group": "P6_3/mmc", "share_of_atoms": 0.5, "formation_energy_eV_per_atom": -0.519, "structure_is_from": "the Materials Project"}], "energy_above_that_mixture_meV_per_atom": -4}, "structure": {"cell": {"a": 4.232, "c": 8.968}, "sites": [["Sr", "1a", 0, 0, 0], ["La", "1b", 0, 0, 0.5], ["Zn", "2d", "1/3", "2/3", 0.2642], ["Si", "2d", "1/3", "2/3", 0.7405]], "relaxed_in": "r²SCAN", "before_relaxation": {"source": "a calculated one from the Open Quantum Materials Database", "space_group": "P-3m1", "cell": {"a": 4.259, "c": 8.893}, "sites": [["Sr", "1a", 0, 0, 0], ["La", "1b", 0, 0, 0.5], ["Zn", "2d", "1/3", "2/3", 0.2638], ["Si", "2d", "1/3", "2/3", 0.7384]]}}, "notes_on_the_results": {"notes": ["The formation energy is relative to fcc Sr (ferromagnetic in r²SCAN, unlike the real metal; the moments lower that metal by about 8 meV per Sr atom), double hcp La, hcp Zn and diamond Si.", "The relaxed crystal is itself among the listed phases, one from Alexandria.", "No lower state came from starting with parallel or opposed spins."]}, "run_times": {"relaxation_and_ground_state": ["The learned potential PET-MAD, first guess at the structure, which DFT may not use (6 atoms): 12 s on 4 vCPUs (Intel Xeon).", "r²SCAN single point, 8 runs: from 4 s (6 atoms, 243 k-points, light settings) to 11 s (6 atoms, 81 k-points, spin-polarised) on 4 vCPUs (AMD EPYC), summing to 55 s.", "r²SCAN single point, 2 runs (12 atoms, 144 k-points, spin-polarised, light settings): 11 to 12 s each on 16 vCPUs.", "r²SCAN relaxation (6 atoms, 375 k-points, 4 steps): 11 s on 4 vCPUs (AMD EPYC).", "r²SCAN single point with band energies (6 atoms, 405 k-points, bands at 212 k-points): 9 s on 4 vCPUs (AMD EPYC).", "Together these used 12 vCPU-minutes."]}}